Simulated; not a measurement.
{"formula": "Rb5Ce2Br12", "space_group": "C2/m", "property": "Bader charges", "method": {"name": "r²SCAN+U (U = 1 eV on Ce), with Bader's analysis of the density", "program": "our DFT code", "known_error": "In our tests on over 100 crystals, our DFT code's and VASP's mean charges of an element differed by 0.01 e in the median, and by about 0.3 e at most, in perchlorates, where our DFT code's match a calculation with all the electrons."}, "notes": ["A Bader charge is not an oxidation state: in a salt it's usually smaller, and in an alloy it also counts how the atoms share the space.", "Our own script averages the atoms' charges, and gives any maximum of the density on a bond between two like atoms of a non-metal or metalloid to those atoms.", "Electrons between the atoms, as in an electride, count as an atom's unless the density has a maximum there.", "The remaining notes are on the crystal's structure and ground state.", "r²SCAN+U can choose the wrong magnetic order, or give one to a crystal that really has none."], "caution": "The crystal's structure or ground state is in some doubt; see the notes after the results.", "structure": {"cell": {"a": 16.633, "b": 10.667, "c": 8.509, "beta": 103.4}, "sites": [["Rb", "2a", 0, 0, 0], ["Rb", "4i", 0.2491, 0, 0.4913], ["Rb", "4i", 0.3631, 0, 0.9801], ["Ce", "4h", 0, 0.2499, 0.5], ["Br", "4i", 0.0808, 0, 0.6614], ["Br", "4i", 0.4633, 0, 0.6689], ["Br", "8j", 0.1039, 0.2003, 0.2736], ["Br", "8j", 0.1555, 0.3027, 0.7256]], "relaxed_in": "r²SCAN+U (U = 1 eV on Ce)", "starting_structure": "a calculated one from the Alexandria database"}, "values": {"mean_charges_e": {"Rb": 0.87, "Ce": 2.09, "Br": -0.71}, "mean_basin_volumes_Å3": {"Rb": 29.8, "Ce": 19.7, "Br": 40.1}}, "ground_state": {"method": "r²SCAN+U", "program": "our DFT code", "energy_above_hull_meV_per_atom": 87, "magnetic_order": "ferromagnetic", "kind_of_order_is_decided_in_this_method": false}, "notes_on_the_results": {"notes": ["The basins leave out 9% of the cell, where the density is under 0.001 electrons per bohr³.", "The remaining notes are on the crystal's structure and ground state.", "The magnetic order is undecided, since the lowest states are too close to rank with confidence.", "The crystal comes out as a metal with its U, which suits insulators: a U favours moments, and an order of charges or orbitals that would open a gap can be missed."]}, "run_times": {"this_property": ["Our DFT code, r²SCAN+U single point with Bader charges (19 atoms, 144 k-points, spin-polarised): 2.6 min on 16 vCPUs (Intel Xeon)."]}}